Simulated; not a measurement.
{"formula": "Ta3C2", "space_group": "P-3m1", "property": "optical response and colour of a metal", "method": {"name": "r²SCAN", "program": "dft", "known_error": "In our tests on 21 metals, its reflectance near 633 nm missed the measured one by 4 percentage points in the median, but by 19 to 28 in copper, TiN and AuAl₂, and in an earlier test by 38 in VN."}, "notes": ["The spectrum is that of independent particles, without local fields or spin–orbit coupling. The free electrons' damping isn't calculated, but taken as 0.1 eV. The transitions between bands are smeared by 0.1 eV, and their lifetimes, which would smooth peaks and dips, are left out.", "A reflectance is a flat surface's at normal incidence, and the colour is that of its mirror reflection in daylight. They and ε are means over polarisations. The film is free-standing and has that mean ε, and the sunlight is AM1.5G. The sphere is far smaller than the wavelength, and a value for a range is a mean over photon energy.", "The lowest plasmon is taken as the first energy at which ε₁ rises through zero with an ε₂ under 2, or under 5 if that zero is sharp. The strongest peak of energy loss can lie far higher. Over 8 eV ε₁ often grazes zero, so the plasmon can be many eV wide, and another zero could have counted. Its energy hasn't been tested against measurement."], "caution": "The crystal's structure or ground state is in some doubt; see the notes after the results.", "structure": {"cell": {"a": 3.126, "c": 30.157}, "sites": [["Ta", "2c", 0, 0, 0.1235], ["Ta", "2c", 0, 0, 0.2882], ["Ta", "2d", "1/3", "2/3", 0.0417], ["Ta", "2d", "1/3", "2/3", 0.2055], ["Ta", "2d", "1/3", "2/3", 0.459], ["Ta", "2d", "1/3", "2/3", 0.6235], ["C", "2c", 0, 0, 0.4191], ["C", "2d", "1/3", "2/3", 0.3323], ["C", "2d", "1/3", "2/3", 0.7544], ["C", "2d", "1/3", "2/3", 0.9165]], "relaxed_in": "r²SCAN", "starting_structure": "a calculated one from the Materials Project"}, "values": {"unscreened_plasma_energy_of_free_electrons_eV": 2.68, "least_unscreened_plasma_energy_over_polarisations_eV": 1.52, "polarisation_of_plasmon_and_onset": "across c", "lowest_plasmon_eV": 23.67, "interband_onset_eV": null, "reflectance_percent": {"450 nm": 51, "550 nm": 55, "633 nm": 55, "650 nm": 55}, "permittivity_at_633_nm": {"ε1": 3.3, "ε2": 25}, "interband_ε2": {"0.5 eV": 84, "0.75 eV": 53, "1 eV": 39, "1.25 eV": 30, "1.5 eV": 28, "2 eV": 25, "3 eV": 15, "5 eV": 11}, "colour_CIELAB": {"L*": 79, "a*": 0, "b*": 3, "C*": 3}, "sunlight_absorbed_by_an_opaque_piece_percent": 43, "daylight_through_a_10_nm_film_percent": 20, "width_of_hyperbolic_range_eV": 0.0, "absorption_of_a_small_sphere_in_water_um2_per_um3": {"400 to 700 nm": 13, "700 to 1350 nm": 4.6}, "mean_interband_ε2_from_800_to_2500_nm": 44}, "ground_state": {"method": "r²SCAN", "program": "dft", "energy_above_hull_meV_per_atom": 24, "magnetic_order": "none"}, "notes_on_the_results": {"notes": ["The free electrons' plasma energy is 2.68 eV (3.1 across c and 1.5 along c). The plasmon is given for light polarised across c, where the crystal conducts best. That polarisation's ε₁ first rises through zero at 1.12 eV, but with an ε₂ of 31 that is too damped to count as a plasmon. The lowest zero that is sharp, or has little loss, is the plasmon at 23.67 eV.", "For light polarised across c, the ε₂ of the transitions between bands is already over 1 at 0.3 eV, the lowest energy that is looked at, so no onset is given. A clear window, in which it stays under 1 just above the plasmon, is looked for only where the plasmon lies under 5 eV.", "At 633 nm, depending on the polarisation, it reflects 52% across c and 60% along c, a contrast of 8 points.", "The absorption of a small sphere of it in water has no strong, clear peak between 0.5 and 5 eV, but rises to 39 μm² per μm³ by 5 eV. The sphere's plasmon needs ε₁ near −3.5 and a small ε₂.", "From 5.76 eV to 7.12 eV, ε₁ is negative for one polarisation and positive for another, and that is the widest of several such stretches. But to count as hyperbolic it has to be larger in size than ε₂ in both, and no such range is 0.05 eV wide. Within that stretch it comes nearest at 6.59 eV, where ε is −0.85 + 8.9i across c and 1.1 + 11i along c.", "The remaining notes are on the crystal's structure and ground state.", "Another structure of this formula, one from Alexandria in space group R-3m, lies 20 meV per atom below the crystal."]}, "run_times": {"this_property": ["r²SCAN single point with independent-particle optics (20 atoms, 392 k-points, 141 empty bands, k·p interpolation between the k-points): 57 min on 16 vCPUs (AMD EPYC)."]}}